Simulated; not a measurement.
{"step": "SiCl2N(CH3)2* → SiClN(CH3)2* + Cl*", "face": "CoSi₂(110)", "about": "Part of a network of reactions for the thermal atomic layer deposition of CoSi2 on itself. The slab was cut from the crystal at rev-vdW-DF2's lattice (a = 5.349 Å), and is 7.6 Å thick, with its lowest 60% of atoms held and Co and Si outermost. In rev-vdW-DF2 its surface energy is 16% above that of the lowest face that was tried, (111), at chemical potentials midway between those of the film's equilibria with its two neighbouring solids. In rev-vdW-DF2's tests of this slab with Cl, CO and an adatom, a finer k-mesh than the energies' moved an energy of adsorption by up to 0.03 eV (1.8%), a wider cell (where the site was the same) by 0.02 eV (1.3%), and more held layers by 0.03 eV (1.8%), where the percentages are of those energies' mean size.", "method": "Plane-wave PAW DFT in our DFT code. rev-vdW-DF2 made the structures and vibrations, from starts that learned potentials proposed, and r²SCAN+rVV10, optB88-vdW and RPBE are single points on those structures. optB88-vdW is close kin to rev-vdW-DF2, so their agreement shows little, and RPBE has no dispersion, so it binds large fragments too weakly. A star marks what is adsorbed. Each fragment is alone in its cell on a clean face, where a film that grows is crowded and rough. Energies are electronic, with no zero-point energy unless they say so. The slab is Co30Si60, with its lowest 54 atoms held, in a cell of 1.21 nm² by 25 Å, with a dipole correction. Its k-mesh is 2×2 shifted for structures and 3×3 shifted for energies, which are extrapolated from a Gaussian smearing of 0.2 eV. Each energy had a search for lower electronic states. rev-vdW-DF2's also tested for a magnet, and the other methods have spin only where it found one. Wavenumbers are with the slab held still, so by the reduced mass the stretch of a bond to one of its atoms is too low, by up to about half where that atom is much the lighter. Reactants and products are each at their lowest found, and apart, from runs that aren't among those timed here. Atoms count as bonded within 1.22 times the sum of their covalent radii plus 0.1 Å, and hollows of different stacking aren't told apart.", "search": "The learned potential PET-MAD began 18 scans and 40 guesses with the bonds half made, and refined the lowest, which it also tried at 24 other places. Another learned potential climbed from 32 copies of the lowest tops. DFT tried 2 of the lowest paths, and a lower one may exist. Moves between sites and conformers are taken to be faster than the step. One calculator jumped between all these structures, which is the likely cause of any warning on its trajectory's energy.", "known_errors": ["Against 15 barriers of small molecules on Ru, Rh, Ir and NiAl, derived from measurements (three are those of functionals that match molecular beams, one of them RPBE), the mean absolute error was 0.41 eV (46% of the mean size) in rev-vdW-DF2, 0.50 (55%) in r²SCAN+rVV10, 0.35 (39%) in optB88-vdW and 0.16 (18%) in RPBE. On average rev-vdW-DF2 put the 7 from the gas 0.56 eV (77%) too low, the 5 splittings on the surface 0.29 eV (31%) too low and the 3 recombinations 0.28 eV (22%) too high. In rev-vdW-DF2, 29 differences between them of over 0.2 eV (0.87 on average) were 58% off, and 86% had the right sign. So rev-vdW-DF2 missed our pass mark (0.2 eV and 25%, with differences under 50% off and 85% right in sign). RPBE met it. Trends between faces are barely tested. No measured case had a halogen, a precursor or a large ligand, or was on Mo or a silicide.", "A random 162 steps were searched again on PET-MAD alone, about three times as hard and from another seed. In rev-vdW-DF2 its top was over 0.1 eV lower (about 14% of a typical barrier) in 24, and that much higher in 11. Only 10 of the lower ones were converged saddles that lead to the products, and those were at most 0.5 eV lower.", "As a test of the program alone, VASP made r²SCAN+rVV10 single points on the same structures for 1099 steps of smaller fragments without spin. Its barriers differed from our DFT code's by a mean 0.004 eV (0.6% of their mean size), and by at most 0.03."], "outcome": "The top is a saddle that was converged on DFT's forces, with a negative curvature along its mode. DFT relaxations from its two sides gave the structures before and after it. Those could stop at 0.05 eV/Å, so either may be a shelf and no true minimum.", "top_above_the_reactants_eV": {"rev-vdW-DF2": 0.32, "r²SCAN+rVV10": 0.38, "optB88-vdW": 0.32, "RPBE": 0.09, "range": "0.29 eV, 105% of their mean size (0.06 eV without RPBE)"}, "reaction_energy_eV": {"rev-vdW-DF2": 0.14, "r²SCAN+rVV10": 0.08, "optB88-vdW": 0.23, "RPBE": 0.21, "range": "0.15 eV, 91% of their mean size (0.15 eV without RPBE)", "signs": "agree"}, "rates": {"about": "By transition-state theory, at kT/h over the highest in free energy of the top and the two sides, with no tunnelling, diffusion or count of equivalent paths. Where two fragments meet, a constant is per site, and is to be multiplied by both coverages. The adsorbate's atoms vibrate harmonically on a rigid slab, with imaginary modes and those under 50 cm⁻¹ raised to that, which understates the entropy of what is loosely bound.", "°C": [200, 300, 400], "forward": {"rev-vdW-DF2_zero_point_change_to_the_top_eV": -0.04, "rev-vdW-DF2_prefactor_over_the_top_at_300_°C_per_s": "5.6e+13", "log10_rate_constant_per_s": {"rev-vdW-DF2": [10.6, 11.2, 11.7], "r²SCAN+rVV10": [10.0, 10.7, 11.2], "optB88-vdW": [10.7, 11.3, 11.7], "RPBE": [11.2, 11.6, 12.0], "range": [1.2, 0.9, 0.8], "range_without_RPBE": [0.7, 0.6, 0.5]}}, "backward": {"rev-vdW-DF2_zero_point_change_to_the_top_eV": 0.0, "rev-vdW-DF2_prefactor_over_the_top_at_300_°C_per_s": "4.9e+13", "log10_rate_constant_per_s": {"rev-vdW-DF2": [11.8, 12.1, 12.4], "r²SCAN+rVV10": [10.5, 11.1, 11.5], "optB88-vdW": [12.7, 12.9, 13.1], "RPBE": [13.0, 13.1, 13.1], "range": [2.5, 2.0, 1.6], "range_without_RPBE": [2.2, 1.8, 1.6]}}}, "in_rev-vdW-DF2": {"apart": {"SiCl2N(CH3)2*": "N to 1 Si; Si to 1 Co and 1 Si", "SiClN(CH3)2*": "N to 1 Si; Si to 1 Co and 3 Si", "Cl*": "Cl to 1 Co and 1 Si"}, "along_the_path": {"before": {"eV_against_the_top_on_the_structures_mesh": -0.02, "parting_Si10–Cl12_Å": 2.46, "bonded": "Si to 1 Co and 1 Si; Cl to 1 Co"}, "top": {"eV_against_the_top_on_the_structures_mesh": 0.0, "parting_Si10–Cl12_Å": 2.62, "bonded": "Si to 1 Co and 1 Si; Cl to 1 Co"}, "after": {"eV_against_the_top_on_the_structures_mesh": -0.17, "parting_Si10–Cl12_Å": 3.25, "bonded": "Si to 1 Co; Cl to 1 Co and 1 Si"}}, "at_the_top": {"bonds_to_the_slab_Å": {"Si10–Co(s)": [2.21], "Si10–Si(s)": [2.91], "Cl12–Co(s)": [2.35]}, "own_bonds_Å": {"C1–N5": 1.46, "N5–C6": 1.46, "N5–Si10": 1.71, "Si10–Cl11": 2.1, "Si10–Cl12": 2.62}, "bader_charge_e": -0.18, "bader_charges_e": {"C1": 0.33, "N5": -1.45, "C6": 0.34, "Si10": 1.83, "Cl11": -0.75, "Cl12": -0.56}, "work_function_eV": {"clean": 5.09, "with_it": 4.74}, "d_band_centre_of_the_bonded_atoms_when_clean_eV": -1.17, "largest_move_of_a_slab_atom_Å": 0.22, "wavenumbers_cm-1": "32i 29 42 75 84 105 120 132 144 181 204 225 239 303 319 402 505 679 975 1048 1077 1124 1146 1269 1392 1418 1420 1441 1442 1464 2896 2907 2946 2955 3020 3056", "structure_Å": "C1 0.00 0.00 3.29; H2 0.67 -0.64 3.89; H3 0.17 1.05 3.59; H4 0.27 -0.12 2.24; N5 -1.39 -0.39 3.51; C6 -1.78 -0.27 4.92; H7 -2.82 -0.59 5.06; H8 -1.68 0.78 5.26; H9 -1.13 -0.90 5.54; Si10 -2.47 -0.57 2.21; Cl11 -4.18 -1.49 3.03; Cl12 -3.60 1.79 2.26; Co(s) -1.99 -0.86 0.08; Si(s) -3.75 0.45 -0.20; Co(s) -3.27 2.65 0.10"}}, "notes": ["In RPBE the top lies below the reactants or the products, so the barrier is only the rise to the higher of those."], "run_times": ["a search for a fragment's poses with the learned potential PET-MAD (102 atoms): 1,175 s on 16 vCPUs (Intel Xeon).", "a search for a step's saddles with the learned potential PET-MAD (102 atoms): 1,900 s on 16 vCPUs (AMD EPYC).", "rev-vdW-DF2 search for a saddle and its ends in our DFT code, with the learned potential PET-MAD choosing the steps (102 atoms): 2,743 s on 16 vCPUs (Intel Xeon).", "rev-vdW-DF2 relaxation of a slab in our DFT code (90 atoms): 25 s on 16 vCPUs (AMD EPYC).", "rev-vdW-DF2 single point on a slab in our DFT code, with a search for lower electronic states, 3 runs (90 to 102 atoms): 59 to 470 s each on 16 vCPUs (AMD EPYC, Intel Xeon).", "r²SCAN+rVV10 single point on a slab in our DFT code, with a search for lower electronic states, 2 runs (90 to 102 atoms): 132 to 281 s each on 16 vCPUs (AMD EPYC, Intel Xeon).", "optB88-vdW single point on a slab in our DFT code, with a search for lower electronic states, 2 runs (90 to 102 atoms): 110 to 154 s each on 16 vCPUs (AMD EPYC, Intel Xeon).", "RPBE single point on a slab in our DFT code, with a search for lower electronic states, 2 runs (90 to 102 atoms): 38 to 48 s each on 16 vCPUs (AMD EPYC).", "searches for saddles and their ends with a learned potential, and not DFT (102 atoms): 32 s on one shared H100.", "rev-vdW-DF2 force constants of an adsorbate by finite differences in our DFT code, 2 runs (102 atoms): 567 to 744 s each on 16 vCPUs (AMD EPYC, Intel Xeon)."]}